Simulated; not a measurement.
{"material": "CrP₂ on 4H-SiC(0001)", "family": "contacts to silicon carbide", "design": {"semiconductor": "4H-SiC", "face": "(0001)", "contact": "CrP2"}, "name": "CrP₂ on 4H-SiC(0001)", "semiconductor": "4H-SiC", "semiconductor_face": "(0001)", "contact": "CrP2", "contact_structure": "relaxed from COD 2107004", "contact_space_group": "C2/m", "spin": "none, so any magnetic order is left out", "terminating_element": null, "segregated_element": null, "method": "Periodic cells of alternating semiconductor and contact, each with two interfaces and its own orientation of the contact, which takes the strain. The learned potential PET-MAD chose each cell's endings and arrangement. Our DFT code then relaxed all but the semiconductor's middle in r²SCAN (PAW, 480 eV). A barrier joins r²SCAN's Fermi level to the bulk's HSE06 band edges through the electrostatic potential in that middle, with spin–orbit coupling in the valence edge. It is the named face's, and the interface energy is the mean of that face's and the opposite one's. The interface energy is against the bulk semiconductor and the strained contact, whose strain energy is the learned potential's, at the chemical potentials given, which are in the middle of any range that is left free, and against the pure element for any added atoms. That with no reservoir has each cell at the potentials that favour it least, of those that the two crystals allow. A relaxation has settled once its forces are under 0.12 eV/Å and the next step promises under 0.03 eV, or once they are under 0.35 eV/Å and two steps have gained under 0.03 eV.", "check_against_measurements": {"summary": "This method failed its comparison with measurements on such contacts. Against 8 published barriers of cleanly laid or reacted contacts on bare 6H-SiC, it was 0.39 eV off (root mean square), and 0.18 eV too high on average. Seven more, on oxygen-covered 3C-SiC, were 0.71 eV too low. Over all 15, the difference between two contacts was 0.51 eV off, which is worse than the 0.41 eV of predicting none, and had the right sign in only 12 of 23 pairs that differ by 0.2 eV or more. Most compounds, and interface energies, are unchecked. The calculated gaps are 0.11 to 0.14 eV under the measured ones in Hara's thesis (Kyoto University). So these values are this method's, and aren't known to be a real contact's.", "properties": {}}, "notes": ["on this polar face the barrier is rough, as the potential's slope in the semiconductor's middle is followed in a straight line to the face", "every interface is clean and at 0 K; the search lets the outer 3 to 4 Å of each crystal mix, which for a reactive metal can take up most or all of the contact, as that may be only 11 Å thick", "the search is short and can miss the lowest arrangement, and the barriers have no image lowering or band bending", "the k-mesh is shifted to leave out the zone's centre, so states at a band's very edge aren't sampled; a negative barrier means that the Fermi level lies in the band, and its size is rough", "VASP supplied the band edges' small steps from the k-mesh to the true extrema, and the spin–orbit shift", "the search could add or remove outer atoms, so the element that meets the contact needn't be the one that usually ends this face"], "electron_barrier_eV": 0.66, "hole_barrier_eV": 2.48, "hse06_band_gap_eV": 3.14, "interface_energy_J_per_m2": 1.82, "interface_energy_with_no_reservoir_J_per_m2": 2.36, "values_are": "means over the cells", "cells_without_a_result": 0, "barrier_standard_error_eV": 0.19, "barrier_standard_error_is": "from the 0.27 eV by which such a contact's cells usually scatter", "chemical_potentials_against_the_elements_eV": {"Si": -0.36, "C": -0.36, "Cr": -0.66, "P": -0.33}, "cells": [{"contact_face": "(001)", "contact_strains_percent": [0.1, -6.3], "area_angstrom2": 57.4, "formula": "C56Cr31P56Si63", "electron_barrier_eV": 0.79, "hole_barrier_eV": 2.35, "interface_energy_J_per_m2": 1.67, "rough_electron_barrier_at_the_opposite_face_eV": 1.39, "k_mesh": [4, 4, 1], "largest_force_eV_per_angstrom": 0.111, "relaxation_settled": true, "thickest_mixed_layer_angstrom": 0.0, "contact_atoms": 87, "contact_atoms_over_3.6_angstrom_from_the_semiconductors": 66, "structure_from_the_learned_potential": {"lattice_angstrom": [[-1.538, 7.991, 0.0], [-6.152, -5.327, 0.0], [2.146, -1.474, 40.7]], "species": ["Cr", "Cr", "Cr", "Cr", "Cr", "P", "P", "P", "P", "P", "P", "P", "P", "P", "P", "Cr", "Cr", "Cr", "Cr", "Cr", "Si", "Si", "Si", "Si", "Si", "Si", "Si", "C", "C", "C", "C", "C", "C", "C", "Si", "Si", "Si", "Si", "Si", "Si", "Si", "C", "C", "C", "C", "C", "C", "C", "Si", "Si", "Si", "Si", "Si", "Si", "Si", "C", "C", "C", "C", "C", "C", "C", "Si", "Si", "Si", "Si", "Si", "Si", "Si", "C", "C", "C", "C", "C", "C", "C", "Si", "Si", "Si", "Si", "Si", "Si", "Si", "C", "C", "C", "C", "C", "C", "C", "Si", "Si", "Si", "Si", "Si", "Si", "Si", "C", "C", "C", "C", "C", "C", "C", "Si", "Si", "Si", "Si", "Si", "Si", "Si", "C", "C", "C", "C", "C", "C", "C", "Si", "Si", "Si", "Si", "Si", "Si", "Si", "C", "C", "C", "C", "C", "C", "C", "Si", "Si", "Si", "Si", "Si", "Si", "Si", "P", "P", "P", "P", "P", "Cr", "P", "Cr", "Cr", "Cr", "Cr", "Cr", "P", "P", "P", "P", "P", "P", "P", "P", "P", "P", "Cr", "Cr", "Cr", "Cr", "Cr", "P", "P", "P", "P", "P", "P", "P", "P", "P", "P", "Cr", "Cr", "Cr", "Cr", "Cr", "P", "P", "P", "P", "P", "P", "P", "P", "P", "P", "Cr", "Cr", "Cr", "Cr", "Cr", "P", "P", "P", "P", "P", "P", "P", "P", "P", "P"], "cartesian_positions_angstrom": [[-1.755, 6.492, -13.975], [-2.408, 2.233, -13.969], [-2.991, -2.025, -13.959], [-5.778, -2.567, -13.953], [-5.159, 1.702, -13.955], [-1.334, 4.201, -13.267], [-6.85, 3.187, -13.262], [-4.72, -0.602, -13.256], [-4.108, 3.712, -13.255], [-1.933, -0.026, -13.246], [-3.674, 1.433, -12.156], [-3.011, 5.719, -12.113], [-6.416, 0.912, -12.107], [-4.286, -2.798, -11.995], [-0.951, 1.973, -11.944], [-0.415, -0.276, -11.488], [-6.014, -1.419, -11.454], [-2.66, 3.414, -11.452], [-3.196, -0.84, -11.404], [-5.398, 2.983, -11.376], [-5.793, -3.784, -9.955], [-4.243, 4.585, -9.844], [-3.486, 1.704, -9.811], [-1.486, 4.593, -9.683], [-4.779, -0.503, -9.66], [-6.302, 1.594, -9.657], [-1.515, -1.17, -9.656], [-6.118, -3.573, -8.005], [-4.578, 4.457, -7.925], [-3.119, 1.769, -7.906], [-4.629, -0.87, -7.832], [-1.541, -0.903, -7.823], [-1.518, 4.421, -7.821], [-6.192, 1.781, -7.795], [-1.534, 0.897, -7.324], [-6.132, 3.565, -7.277], [-6.14, -1.81, -7.267], [-3.076, 3.543, -7.254], [-3.089, -1.777, -7.236], [-4.634, 0.897, -7.189], [-1.547, 6.202, -7.166], [-1.532, 0.898, -5.398], [-3.079, 3.547, -5.359], [-6.149, -1.792, -5.366], [-1.541, 6.21, -5.308], [-3.08, -1.777, -5.349], [-4.615, 0.889, -5.321], [-6.146, 3.562, -5.371], [-6.15, -3.556, -4.73], [-1.537, 4.426, -4.718], [-4.617, -0.895, -4.717], [-6.152, 1.784, -4.712], [-1.544, -0.88, -4.723], [-3.069, 1.775, -4.724], [-4.613, 4.44, -4.723], [-6.152, -3.552, -2.836], [-1.538, 4.44, -2.836], [-4.614, -0.888, -2.836], [-6.152, 1.776, -2.836], [-1.538, -0.888, -2.836], [-3.076, 1.776, -2.836], [-4.614, 4.44, -2.836], [-4.614, -2.664, -2.205], [-6.152, 0.0, -2.205], [-3.076, 0.0, -2.205], [-4.614, 2.664, -2.205], [0.0, 0.0, -2.205], [-1.538, 2.664, -2.205], [-3.076, 5.327, -2.205], [-4.614, -2.664, -0.312], [-6.152, 0.0, -0.312], [-3.076, 0.0, -0.312], [-4.614, 2.664, -0.312], [0.0, 0.0, -0.312], [-1.538, 2.664, -0.312], [-3.076, 5.327, -0.312], [-6.152, -3.552, 0.312], [-1.538, 4.44, 0.312], [-4.614, -0.888, 0.312], [-6.152, 1.776, 0.312], [-1.538, -0.888, 0.312], [-3.076, 1.776, 0.312], [-4.614, 4.44, 0.312], [-6.152, -3.552, 2.199], [-1.538, 4.44, 2.199], [-4.614, -0.888, 2.199], [-6.152, 1.776, 2.199], [-1.538, -0.888, 2.199], [-3.076, 1.776, 2.199], [-4.614, 4.44, 2.199], [-1.538, 0.888, 2.83], [-3.076, 3.552, 2.83], [-6.152, -1.776, 2.83], [-1.538, 6.215, 2.83], [-3.076, -1.776, 2.83], [-4.614, 0.888, 2.83], [-6.152, 3.552, 2.83], [-1.536, 0.893, 4.724], [-3.071, 3.554, 4.733], [-6.146, -1.774, 4.733], [-1.539, 6.216, 4.732], [-3.076, -1.769, 4.73], [-4.615, 0.889, 4.736], [-6.154, 3.55, 4.727], [-6.15, -3.551, 5.343], [-1.528, 4.441, 5.349], [-4.612, -0.885, 5.358], [-6.156, 1.774, 5.35], [-1.538, -0.878, 5.342], [-3.074, 1.774, 5.342], [-4.618, 4.443, 5.334], [-4.622, 4.445, 7.218], [-1.536, -0.871, 7.24], [-6.152, -3.553, 7.242], [-3.074, 1.771, 7.243], [-1.522, 4.439, 7.256], [-6.158, 1.775, 7.258], [-4.608, -0.886, 7.275], [-3.083, 5.335, 7.814], [-4.612, 2.675, 7.836], [-1.536, 2.652, 7.854], [-6.153, -5.316, 7.878], [-4.62, -2.674, 7.877], [-3.07, 0.001, 7.886], [-6.135, 0.008, 7.895], [-3.084, 5.345, 9.669], [-4.612, 2.683, 9.708], [-1.55, 2.646, 9.777], [-4.633, -2.689, 9.781], [-6.155, -5.302, 9.816], [-3.059, 0.0, 9.847], [-6.116, 0.013, 9.879], [-1.564, 4.442, 10.258], [-3.121, 1.803, 10.37], [-1.506, -0.925, 10.369], [-6.122, 1.843, 10.393], [-4.59, 4.446, 10.432], [-4.567, -0.943, 10.436], [-6.18, -3.528, 10.469], [-2.117, 4.447, 12.387], [-6.046, 2.697, 12.51], [-4.133, -1.681, 12.587], [-2.802, 6.536, 12.586], [-3.482, 2.24, 12.592], [-4.287, 4.439, 12.803], [-6.472, -3.422, 12.894], [-2.087, 3.11, 14.202], [-1.502, 7.538, 14.255], [-5.491, -1.773, 14.376], [-2.76, -1.157, 14.363], [-4.873, 2.536, 14.413], [-4.488, 0.255, 14.834], [-7.142, -0.226, 14.851], [-1.754, 0.836, 14.902], [-5.015, -3.942, 15.04], [-3.855, 4.567, 15.025], [-6.19, 1.769, 16.148], [-0.664, 2.834, 16.165], [-2.76, 6.584, 16.125], [-3.392, 2.299, 16.165], [-4.023, -1.95, 16.167], [-5.752, -0.495, 16.832], [-0.209, 0.562, 16.834], [-2.346, 4.3, 16.808], [-2.966, 0.029, 16.836], [-5.113, 3.777, 16.869], [-5.114, -3.787, 18.487], [-1.108, 5.272, 18.475], [-1.725, 1.005, 18.478], [-3.857, 4.746, 18.483], [-4.493, 0.478, 18.468], [-5.51, -1.696, 18.858], [-1.51, 7.361, 18.866], [-2.12, 3.098, 18.863], [-2.735, -1.161, 18.86], [-4.889, 2.566, 18.867], [-6.413, 2.997, 20.514], [-0.877, 4.065, 20.51], [-1.492, -0.197, 20.513], [-3.64, 3.532, 20.511], [-4.26, -0.733, 20.509], [-5.973, 0.723, 21.189], [-0.438, 1.79, 21.193], [-2.589, 5.521, 21.194], [-3.206, 1.256, 21.189], [-3.819, -3.006, 21.19], [-1.54, 7.531, 22.392], [-2.156, 3.27, 22.39], [-2.772, -0.996, 22.387], [-4.923, 2.736, 22.391], [-5.538, -1.526, 22.388], [-1.105, 5.256, 23.068], [-1.724, 0.993, 23.066], [-3.873, 4.721, 23.069], [-4.488, 0.46, 23.067], [-5.105, -3.802, 23.068], [-0.476, 1.962, 24.713], [-2.622, 5.688, 24.719], [-3.242, 1.434, 24.711], [-3.852, -2.843, 24.722], [-6.004, 0.897, 24.716], [-0.866, 4.053, 25.099], [-1.492, -0.212, 25.095], [-3.642, 3.521, 25.114], [-4.25, -0.751, 25.093], [-6.414, 2.982, 25.111]]}, "structure_relaxed_in_r2scan": {"lattice_angstrom": [[-1.538, 7.991, 0.0], [-6.152, -5.327, 0.0], [2.198, -1.58, 40.724]], "species": ["Cr", "Cr", "Cr", "Cr", "Cr", "P", "P", "P", "P", "P", "P", "P", "P", "P", "P", "Cr", "Cr", "Cr", "Cr", "Cr", "Si", "Si", "Si", "Si", "Si", "Si", "Si", "C", "C", "C", "C", "C", "C", "C", "Si", "Si", "Si", "Si", "Si", "Si", "Si", "C", "C", "C", "C", "C", "C", "C", "Si", "Si", "Si", "Si", "Si", "Si", "Si", "C", "C", "C", "C", "C", "C", "C", "Si", "Si", "Si", "Si", "Si", "Si", "Si", "C", "C", "C", "C", "C", "C", "C", "Si", "Si", "Si", "Si", "Si", "Si", "Si", "C", "C", "C", "C", "C", "C", "C", "Si", "Si", "Si", "Si", "Si", "Si", "Si", "C", "C", "C", "C", "C", "C", "C", "Si", "Si", "Si", "Si", "Si", "Si", "Si", "C", "C", "C", "C", "C", "C", "C", "Si", "Si", "Si", "Si", "Si", "Si", "Si", "C", "C", "C", "C", "C", "C", "C", "Si", "Si", "Si", "Si", "Si", "Si", "Si", "P", "P", "P", "P", "P", "Cr", "P", "Cr", "Cr", "Cr", "Cr", "Cr", "P", "P", "P", "P", "P", "P", "P", "P", "P", "P", "Cr", "Cr", "Cr", "Cr", "Cr", "P", "P", "P", "P", "P", "P", "P", "P", "P", "P", "Cr", "Cr", "Cr", "Cr", "Cr", "P", "P", "P", "P", "P", "P", "P", "P", "P", "P", "Cr", "Cr", "Cr", "Cr", "Cr", "P", "P", "P", "P", "P", "P", "P", "P", "P", "P"], "cartesian_positions_angstrom": [[-1.76, 6.505, -13.949], [-2.399, 2.24, -13.941], [-3.004, -2.017, -13.924], [-5.781, -2.567, -13.933], [-5.164, 1.72, -13.929], [-1.335, 4.2, -13.246], [-6.856, 3.186, -13.226], [-4.741, -0.626, -13.224], [-4.109, 3.704, -13.23], [-1.931, -0.042, -13.171], [-3.676, 1.392, -12.152], [-3.021, 5.694, -12.088], [-6.412, 0.874, -12.099], [-4.281, -2.806, -11.961], [-0.944, 1.928, -11.899], [-0.351, -0.344, -11.415], [-6.024, -1.455, -11.391], [-2.669, 3.329, -11.407], [-3.186, -0.894, -11.36], [-5.391, 2.988, -11.319], [-5.734, -3.762, -9.98], [-4.256, 4.574, -9.861], [-3.469, 1.717, -9.812], [-1.587, 4.619, -9.718], [-4.778, -0.511, -9.651], [-6.166, 1.603, -9.637], [-1.504, -1.196, -9.636], [-6.108, -3.57, -8.015], [-4.58, 4.458, -7.927], [-3.116, 1.767, -7.909], [-4.624, -0.867, -7.824], [-1.538, -0.91, -7.808], [-1.524, 4.436, -7.842], [-6.176, 1.772, -7.779], [-1.524, 0.893, -7.336], [-6.133, 3.566, -7.282], [-6.145, -1.803, -7.288], [-3.074, 3.55, -7.265], [-3.086, -1.778, -7.236], [-4.622, 0.889, -7.177], [-1.543, 6.203, -7.167], [-1.532, 0.9, -5.396], [-3.078, 3.548, -5.36], [-6.154, -1.789, -5.369], [-1.538, 6.213, -5.304], [-3.082, -1.778, -5.343], [-4.611, 0.891, -5.31], [-6.146, 3.563, -5.367], [-6.15, -3.552, -4.737], [-1.538, 4.429, -4.724], [-4.62, -0.897, -4.723], [-6.15, 1.786, -4.716], [-1.544, -0.879, -4.73], [-3.066, 1.778, -4.727], [-4.613, 4.44, -4.726], [-6.152, -3.552, -2.836], [-1.538, 4.44, -2.836], [-4.614, -0.888, -2.836], [-6.152, 1.776, -2.836], [-1.538, -0.888, -2.836], [-3.076, 1.776, -2.836], [-4.614, 4.44, -2.836], [-4.614, -2.664, -2.205], [-6.152, 0.0, -2.205], [-3.076, 0.0, -2.205], [-4.614, 2.664, -2.205], [0.0, 0.0, -2.205], [-1.538, 2.664, -2.205], [-3.076, 5.327, -2.205], [-4.614, -2.664, -0.312], [-6.152, 0.0, -0.312], [-3.076, 0.0, -0.312], [-4.614, 2.664, -0.312], [0.0, 0.0, -0.312], [-1.538, 2.664, -0.312], [-3.076, 5.327, -0.312], [-6.152, -3.552, 0.312], [-1.538, 4.44, 0.312], [-4.614, -0.888, 0.312], [-6.152, 1.776, 0.312], [-1.538, -0.888, 0.312], [-3.076, 1.776, 0.312], [-4.614, 4.44, 0.312], [-6.152, -3.552, 2.199], [-1.538, 4.44, 2.199], [-4.614, -0.888, 2.199], [-6.152, 1.776, 2.199], [-1.538, -0.888, 2.199], [-3.076, 1.776, 2.199], [-4.614, 4.44, 2.199], [-1.538, 0.888, 2.83], [-3.076, 3.552, 2.83], [-6.152, -1.776, 2.83], [-1.538, 6.215, 2.83], [-3.076, -1.776, 2.83], [-4.614, 0.888, 2.83], [-6.152, 3.552, 2.83], [-1.543, 0.897, 4.721], [-3.078, 3.558, 4.729], [-6.152, -1.772, 4.73], [-1.544, 6.218, 4.728], [-3.081, -1.765, 4.727], [-4.621, 0.893, 4.732], [-6.159, 3.554, 4.725], [-6.158, -3.548, 5.347], [-1.536, 4.443, 5.352], [-4.618, -0.88, 5.358], [-6.163, 1.779, 5.352], [-1.542, -0.874, 5.344], [-3.08, 1.781, 5.346], [-4.623, 4.448, 5.337], [-4.634, 4.455, 7.214], [-1.545, -0.862, 7.234], [-6.167, -3.542, 7.24], [-3.085, 1.782, 7.237], [-1.536, 4.45, 7.252], [-6.168, 1.783, 7.25], [-4.619, -0.878, 7.264], [-3.098, 5.346, 7.825], [-4.625, 2.684, 7.84], [-1.551, 2.666, 7.867], [-6.16, -5.305, 7.884], [-4.634, -2.665, 7.881], [-3.08, 0.013, 7.883], [-6.147, 0.016, 7.899], [-3.102, 5.357, 9.672], [-4.625, 2.692, 9.696], [-1.566, 2.666, 9.787], [-4.645, -2.675, 9.77], [-6.161, -5.292, 9.813], [-3.068, 0.019, 9.823], [-6.138, 0.015, 9.86], [-1.588, 4.462, 10.285], [-3.14, 1.815, 10.368], [-1.522, -0.908, 10.366], [-6.124, 1.84, 10.394], [-4.614, 4.453, 10.456], [-4.578, -0.927, 10.426], [-6.186, -3.514, 10.485], [-2.137, 4.547, 12.418], [-6.008, 2.619, 12.543], [-4.128, -1.541, 12.577], [-2.777, 6.622, 12.594], [-3.487, 2.281, 12.604], [-4.355, 4.458, 12.802], [-6.463, -3.402, 12.965], [-2.069, 3.141, 14.182], [-1.474, 7.578, 14.211], [-5.437, -1.778, 14.405], [-2.718, -1.158, 14.38], [-4.82, 2.558, 14.461], [-4.454, 0.269, 14.888], [-7.067, -0.209, 14.849], [-1.734, 0.834, 14.93], [-4.973, -3.94, 15.067], [-3.839, 4.588, 15.085], [-6.157, 1.745, 16.183], [-0.632, 2.816, 16.171], [-2.738, 6.573, 16.173], [-3.367, 2.265, 16.227], [-3.978, -1.977, 16.203], [-5.718, -0.525, 16.886], [-0.171, 0.542, 16.87], [-2.313, 4.268, 16.837], [-2.918, 0.005, 16.894], [-5.074, 3.739, 16.936], [-5.072, -3.83, 18.541], [-1.071, 5.238, 18.516], [-1.685, 0.976, 18.531], [-3.821, 4.705, 18.54], [-4.454, 0.428, 18.523], [-5.479, -1.727, 18.887], [-1.477, 7.34, 18.894], [-2.09, 3.078, 18.897], [-2.694, -1.186, 18.893], [-4.851, 2.522, 18.902], [-6.375, 2.958, 20.562], [-0.842, 4.034, 20.554], [-1.452, -0.225, 20.559], [-3.603, 3.498, 20.559], [-4.222, -0.773, 20.561], [-5.934, 0.673, 21.234], [-0.399, 1.743, 21.242], [-2.552, 5.474, 21.244], [-3.172, 1.203, 21.237], [-3.782, -3.056, 21.242], [-1.499, 7.447, 22.433], [-2.113, 3.184, 22.429], [-2.728, -1.079, 22.432], [-4.882, 2.65, 22.433], [-5.496, -1.613, 22.432], [-1.058, 5.158, 23.117], [-1.676, 0.896, 23.117], [-3.824, 4.621, 23.116], [-4.442, 0.359, 23.12], [-5.058, -3.898, 23.116], [-0.429, 1.857, 24.775], [-2.577, 5.585, 24.783], [-3.195, 1.33, 24.77], [-3.803, -2.95, 24.784], [-5.958, 0.794, 24.778], [-0.828, 3.964, 25.144], [-1.442, -0.304, 25.136], [-3.598, 3.429, 25.153], [-4.205, -0.847, 25.134], [-6.368, 2.888, 25.148]]}}, {"contact_face": "(001)", "contact_strains_percent": [6.6, -5.7], "area_angstrom2": 73.7, "formula": "C72Cr36P69Si81", "electron_barrier_eV": 0.52, "hole_barrier_eV": 2.61, "interface_energy_J_per_m2": 1.97, "rough_electron_barrier_at_the_opposite_face_eV": 1.62, "k_mesh": [4, 4, 1], "largest_force_eV_per_angstrom": 0.068, "relaxation_settled": true, "thickest_mixed_layer_angstrom": 0.0, "contact_atoms": 105, "contact_atoms_over_3.6_angstrom_from_the_semiconductors": 78, "structure_from_the_learned_potential": {"lattice_angstrom": [[-1.538, 7.991, 0.0], [-9.227, 0.0, 0.0], [2.468, -3.719, 40.545]], "species": ["Cr", "Cr", "Cr", "Cr", "Cr", "Cr", "P", "P", "P", "P", "P", "P", "P", "P", "P", "P", "P", "P", "Cr", "Cr", "Cr", "Cr", "Cr", "Cr", "Si", "Si", "Si", "Si", "Si", "Si", "Si", "Si", "Si", "C", "C", "C", "C", "C", "C", "C", "C", "C", "Si", "Si", "Si", "Si", "Si", "Si", "Si", "Si", "Si", "C", "C", "C", "C", "C", "C", "C", "C", "C", "Si", "Si", "Si", "Si", "Si", "Si", "Si", "Si", "Si", "C", "C", "C", "C", "C", "C", "C", "C", "C", "Si", "Si", "Si", "Si", "Si", "Si", "Si", "Si", "Si", "C", "C", "C", "C", "C", "C", "C", "C", "C", "Si", "Si", "Si", "Si", "Si", "Si", "Si", "Si", "Si", "C", "C", "C", "C", "C", "C", "C", "C", "C", "Si", "Si", "Si", "Si", "Si", "Si", "Si", "Si", "Si", "C", "C", "C", "C", "C", "C", "C", "C", "C", "Si", "Si", "Si", "Si", "Si", "Si", "Si", "Si", "Si", "C", "C", "C", "C", "C", "C", "C", "C", "C", "Si", "Si", "Si", "Si", "Si", "Si", "Si", "Si", "Si", "C", "C", "C", "C", "C", "C", "C", "C", "C", "Si", "Si", "Si", "Si", "Si", "Si", "Si", "Si", "Si", "P", "P", "P", "P", "P", "P", "P", "P", "P", "Cr", "Cr", "Cr", "Cr", "Cr", "Cr", "P", "P", "P", "P", "P", "P", "P", "P", "P", "P", "P", "P", "Cr", "Cr", "Cr", "Cr", "Cr", "Cr", "P", "P", "P", "P", "P", "P", "P", "P", "P", "P", "P", "P", "Cr", "Cr", "Cr", "Cr", "Cr", "Cr", "P", "P", "P", "P", "P", "P", "P", "P", "P", "P", "P", "P", "Cr", "Cr", "Cr", "Cr", "Cr", "Cr", "P", "P", "P", "P", "P", "P", "P", "P", "P", "P", "P", "P"], "cartesian_positions_angstrom": [[-4.257, 7.742, -13.957], [-1.682, 2.43, -13.96], [-5.268, 5.042, -13.945], [-6.302, 2.386, -13.941], [-9.908, 5.082, -13.936], [-8.883, 7.717, -13.888], [-2.963, 4.318, -13.297], [-1.942, 6.99, -13.251], [-3.921, 1.642, -13.232], [-8.558, 1.647, -13.22], [-6.486, 6.942, -13.218], [-7.498, 4.296, -13.214], [-9.918, 3.592, -12.15], [-6.252, 0.888, -12.124], [-4.268, 6.229, -12.053], [-5.279, 3.537, -12.027], [-1.698, 0.96, -11.99], [-8.988, 6.257, -11.939], [-2.086, 5.469, -11.51], [-2.906, 2.9, -11.51], [-3.802, 0.141, -11.48], [-7.448, 2.742, -11.456], [-6.455, 5.444, -11.445], [-8.739, 0.167, -11.428], [-4.162, 4.481, -9.992], [-2.915, 7.178, -9.97], [-9.027, 1.916, -9.748], [-7.88, 4.418, -9.72], [-1.217, 4.179, -9.71], [-6.531, 7.16, -9.685], [-3.707, 1.744, -9.678], [-8.938, 7.49, -9.626], [-6.135, 1.655, -9.614], [-4.55, 4.45, -8.019], [-3.059, 7.129, -8.01], [-3.141, 1.751, -7.876], [-9.207, 1.788, -7.859], [-1.517, 4.402, -7.851], [-7.682, 4.435, -7.842], [-6.182, 7.096, -7.843], [-9.23, 7.114, -7.816], [-6.186, 1.784, -7.737], [-4.595, 6.223, -7.346], [-1.554, 0.894, -7.319], [-1.547, 6.207, -7.294], [-6.114, 3.58, -7.277], [-3.072, 3.538, -7.269], [-7.7, 6.202, -7.198], [-9.21, 3.545, -7.19], [-7.709, 0.896, -7.16], [-4.643, 0.873, -7.17], [-1.547, 6.214, -5.38], [-1.542, 0.887, -5.396], [-3.077, 3.547, -5.37], [-7.694, 6.212, -5.326], [-7.699, 0.888, -5.298], [-9.221, 3.549, -5.322], [-4.603, 6.215, -5.412], [-4.618, 0.878, -5.31], [-6.13, 3.572, -5.364], [-9.238, 7.097, -4.713], [-9.241, 1.771, -4.712], [-1.543, 4.44, -4.727], [-6.143, 7.091, -4.721], [-6.15, 1.787, -4.713], [-7.679, 4.438, -4.713], [-3.078, 7.104, -4.745], [-3.074, 1.772, -4.726], [-4.602, 4.449, -4.733], [-9.227, 7.103, -2.836], [-9.227, 1.776, -2.836], [-1.538, 4.44, -2.836], [-6.152, 7.103, -2.836], [-6.152, 1.776, -2.836], [-7.69, 4.44, -2.836], [-3.076, 7.103, -2.836], [-3.076, 1.776, -2.836], [-4.614, 4.44, -2.836], [-6.152, 0.0, -2.205], [-7.69, 2.664, -2.205], [-9.227, 5.327, -2.205], [-3.076, 0.0, -2.205], [-4.614, 2.664, -2.205], [-6.152, 5.327, -2.205], [0.0, 0.0, -2.205], [-1.538, 2.664, -2.205], [-3.076, 5.327, -2.205], [-6.152, 0.0, -0.312], [-7.69, 2.664, -0.312], [-9.227, 5.327, -0.312], [-3.076, 0.0, -0.312], [-4.614, 2.664, -0.312], [-6.152, 5.327, -0.312], [0.0, 0.0, -0.312], [-1.538, 2.664, -0.312], [-3.076, 5.327, -0.312], [-9.227, 7.103, 0.312], [-9.227, 1.776, 0.312], [-1.538, 4.44, 0.312], [-6.152, 7.103, 0.312], [-6.152, 1.776, 0.312], [-7.69, 4.44, 0.312], [-3.076, 7.103, 0.312], [-3.076, 1.776, 0.312], [-4.614, 4.44, 0.312], [-9.227, 7.103, 2.199], [-9.227, 1.776, 2.199], [-1.538, 4.44, 2.199], [-6.152, 7.103, 2.199], [-6.152, 1.776, 2.199], [-7.69, 4.44, 2.199], [-3.076, 7.103, 2.199], [-3.076, 1.776, 2.199], [-4.614, 4.44, 2.199], [-1.538, 6.215, 2.83], [-1.538, 0.888, 2.83], [-3.076, 3.552, 2.83], [-7.69, 6.215, 2.83], [-7.69, 0.888, 2.83], [-9.227, 3.552, 2.83], [-4.614, 6.215, 2.83], [-4.614, 0.888, 2.83], [-6.152, 3.552, 2.83], [-1.536, 6.222, 4.728], [-1.533, 0.894, 4.728], [-3.081, 3.554, 4.734], [-7.69, 6.21, 4.738], [-7.68, 0.886, 4.729], [-9.222, 3.556, 4.731], [-4.62, 6.219, 4.732], [-4.617, 0.883, 4.738], [-6.153, 3.549, 4.74], [-9.222, 7.103, 5.348], [-9.212, 1.779, 5.331], [-1.537, 4.445, 5.33], [-6.16, 7.098, 5.356], [-6.151, 1.774, 5.357], [-7.686, 4.437, 5.362], [-3.079, 7.108, 5.33], [-3.078, 1.773, 5.336], [-4.621, 4.446, 5.348], [-9.197, 1.781, 7.224], [-3.084, 7.109, 7.224], [-1.538, 4.445, 7.222], [-3.076, 1.764, 7.236], [-4.626, 4.458, 7.256], [-9.22, 7.106, 7.26], [-6.173, 7.093, 7.273], [-6.146, 1.779, 7.275], [-7.685, 4.436, 7.285], [-1.515, 2.657, 7.793], [-0.007, 0.009, 7.824], [-3.074, 5.338, 7.835], [-4.604, 2.681, 7.847], [-4.632, 7.967, 7.851], [-9.233, 5.324, 7.861], [-6.151, 0.01, 7.906], [-7.675, 2.664, 7.907], [-6.163, 5.331, 7.923], [-1.495, 2.64, 9.66], [-0.026, 0.016, 9.71], [-3.068, 5.35, 9.742], [-4.566, 2.7, 9.75], [-4.657, 7.935, 9.772], [-9.254, 5.322, 9.782], [-6.167, 0.029, 9.874], [-7.661, 2.668, 9.886], [-6.176, 5.329, 9.91], [-3.016, 1.738, 10.217], [-1.569, 4.387, 10.306], [-9.29, 7.11, 10.343], [-3.078, 7.122, 10.347], [-9.238, 1.76, 10.375], [-4.572, 4.475, 10.404], [-6.057, 1.831, 10.46], [-7.746, 4.448, 10.474], [-6.202, 7.109, 10.524], [-2.919, 1.764, 12.405], [-2.026, 3.82, 12.46], [-9.746, 7.232, 12.533], [-2.809, 7.169, 12.61], [-5.172, 2.002, 12.671], [-4.106, 4.633, 12.659], [-9.172, 1.501, 12.652], [-8.125, 4.526, 12.716], [-6.477, 7.094, 12.968], [-9.591, 3.489, 14.157], [-8.475, 6.245, 14.188], [-1.625, 0.913, 14.21], [-4.184, 6.261, 14.258], [-5.116, 3.551, 14.41], [-5.931, 0.832, 14.434], [-7.272, 2.73, 14.906], [-1.587, 5.43, 14.92], [-6.32, 5.402, 14.969], [-3.748, 0.179, 14.98], [-2.765, 2.799, 15.03], [-8.208, 0.115, 15.033], [-3.049, 7.392, 16.049], [-7.579, 7.332, 16.179], [-4.032, 4.76, 16.1], [-0.457, 2.033, 16.041], [-8.625, 4.681, 16.037], [-5.021, 2.044, 16.165], [-9.816, 6.586, 16.766], [-5.261, 6.616, 16.797], [-1.65, 3.96, 16.753], [-7.292, 1.264, 16.822], [-6.284, 3.928, 16.82], [-2.678, 1.3, 16.809], [-3.914, 0.213, 18.451], [-8.533, 0.192, 18.442], [-6.479, 5.524, 18.45], [-2.886, 2.893, 18.443], [-1.864, 5.543, 18.426], [-7.52, 2.867, 18.449], [-8.592, 6.172, 18.802], [-3.987, 6.196, 18.794], [-9.625, 3.522, 18.785], [-6.035, 0.852, 18.809], [-5.012, 3.526, 18.802], [-1.418, 0.859, 18.793], [-4.189, 7.775, 20.454], [-8.808, 7.767, 20.452], [-5.216, 5.111, 20.456], [-1.625, 2.451, 20.445], [-9.834, 5.109, 20.444], [-6.244, 2.445, 20.456], [-1.826, 7.006, 21.126], [-6.438, 7.005, 21.134], [-2.851, 4.345, 21.126], [-8.487, 1.68, 21.127], [-7.462, 4.343, 21.133], [-3.872, 1.68, 21.128], [-4.178, 6.268, 22.279], [-8.794, 6.27, 22.277], [-5.201, 3.606, 22.28], [-1.613, 0.945, 22.274], [-9.817, 3.608, 22.273], [-6.228, 0.945, 22.279], [-1.81, 5.506, 22.946], [-6.426, 5.501, 22.958], [-2.836, 2.84, 22.947], [-8.473, 0.184, 22.947], [-7.447, 2.845, 22.956], [-3.861, 0.174, 22.951], [-6.634, 7.094, 24.608], [-2.018, 7.099, 24.591], [-7.664, 4.432, 24.612], [-4.066, 1.76, 24.609], [-3.045, 4.428, 24.602], [-8.691, 1.779, 24.6], [-9.778, 5.095, 24.963], [-5.171, 5.065, 24.975], [-1.588, 2.422, 24.964], [-8.747, 7.769, 24.958], [-6.186, 2.422, 24.983], [-4.14, 7.732, 24.961]]}, "structure_relaxed_in_r2scan": {"lattice_angstrom": [[-1.538, 7.991, 0.0], [-9.227, 0.0, 0.0], [2.542, -3.708, 40.485]], "species": ["Cr", "Cr", "Cr", "Cr", "Cr", "Cr", "P", "P", "P", "P", "P", "P", "P", "P", "P", "P", "P", "P", "Cr", "Cr", "Cr", "Cr", "Cr", "Cr", "Si", "Si", "Si", "Si", "Si", "Si", "Si", "Si", "Si", "C", "C", "C", "C", "C", "C", "C", "C", "C", "Si", "Si", "Si", "Si", "Si", "Si", "Si", "Si", "Si", "C", "C", "C", "C", "C", "C", "C", "C", "C", "Si", "Si", "Si", "Si", "Si", "Si", "Si", "Si", "Si", "C", "C", "C", "C", "C", "C", "C", "C", "C", "Si", "Si", "Si", "Si", "Si", "Si", "Si", "Si", "Si", "C", "C", "C", "C", "C", "C", "C", "C", "C", "Si", "Si", "Si", "Si", "Si", "Si", "Si", "Si", "Si", "C", "C", "C", "C", "C", "C", "C", "C", "C", "Si", "Si", "Si", "Si", "Si", "Si", "Si", "Si", "Si", "C", "C", "C", "C", "C", "C", "C", "C", "C", "Si", "Si", "Si", "Si", "Si", "Si", "Si", "Si", "Si", "C", "C", "C", "C", "C", "C", "C", "C", "C", "Si", "Si", "Si", "Si", "Si", "Si", "Si", "Si", "Si", "C", "C", "C", "C", "C", "C", "C", "C", "C", "Si", "Si", "Si", "Si", "Si", "Si", "Si", "Si", "Si", "P", "P", "P", "P", "P", "P", "P", "P", "P", "Cr", "Cr", "Cr", "Cr", "Cr", "Cr", "P", "P", "P", "P", "P", "P", "P", "P", "P", "P", "P", "P", "Cr", "Cr", "Cr", "Cr", "Cr", "Cr", "P", "P", "P", "P", "P", "P", "P", "P", "P", "P", "P", "P", "Cr", "Cr", "Cr", "Cr", "Cr", "Cr", "P", "P", "P", "P", "P", "P", "P", "P", "P", "P", "P", "P", "Cr", "Cr", "Cr", "Cr", "Cr", "Cr", "P", "P", "P", "P", "P", "P", "P", "P", "P", "P", "P", "P"], "cartesian_positions_angstrom": [[-4.238, 7.714, -13.96], [-1.722, 2.403, -13.964], [-5.271, 5.031, -13.917], [-6.3, 2.374, -13.944], [-9.924, 5.063, -13.964], [-8.917, 7.706, -13.903], [-2.976, 4.291, -13.248], [-1.933, 6.966, -13.249], [-3.928, 1.62, -13.207], [-8.548, 1.639, -13.159], [-6.488, 6.929, -13.16], [-7.49, 4.288, -13.186], [-9.904, 3.586, -12.161], [-6.275, 0.864, -12.118], [-4.234, 6.201, -12.021], [-5.262, 3.531, -12.023], [-1.64, 0.912, -12.04], [-8.985, 6.23, -11.974], [-2.055, 5.451, -11.465], [-2.799, 2.86, -11.445], [-3.721, 0.114, -11.457], [-7.394, 2.722, -11.392], [-6.428, 5.448, -11.367], [-8.687, 0.138, -11.376], [-4.148, 4.506, -10.02], [-2.888, 7.207, -9.998], [-9.152, 1.978, -9.805], [-7.916, 4.354, -9.722], [-1.24, 4.159, -9.682], [-6.448, 7.185, -9.674], [-3.692, 1.724, -9.659], [-8.862, 7.51, -9.644], [-6.056, 1.744, -9.607], [-4.553, 4.45, -8.018], [-3.057, 7.134, -8.02], [-3.14, 1.752, -7.854], [-9.219, 1.794, -7.882], [-1.525, 4.404, -7.834], [-7.697, 4.436, -7.841], [-6.175, 7.108, -7.825], [-9.207, 7.114, -7.846], [-6.185, 1.786, -7.736], [-4.587, 6.225, -7.35], [-1.551, 0.894, -7.32], [-1.544, 6.215, -7.32], [-6.124, 3.585, -7.283], [-3.079, 3.543, -7.264], [-7.692, 6.202, -7.205], [-9.218, 3.542, -7.188], [-7.718, 0.904, -7.186], [-4.643, 0.882, -7.156], [-1.543, 6.219, -5.388], [-1.542, 0.888, -5.387], [-3.081, 3.547, -5.358], [-7.694, 6.211, -5.324], [-7.706, 0.888, -5.31], [-9.223, 3.546, -5.313], [-4.602, 6.216, -5.403], [-4.621, 0.88, -5.296], [-6.133, 3.573, -5.36], [-9.238, 7.099, -4.724], [-9.242, 1.77, -4.718], [-1.544, 4.444, -4.737], [-6.144, 7.091, -4.727], [-6.156, 1.787, -4.722], [-7.681, 4.438, -4.72], [-3.076, 7.105, -4.753], [-3.074, 1.774, -4.73], [-4.604, 4.45, -4.737], [-9.227, 7.103, -2.836], [-9.227, 1.776, -2.836], [-1.538, 4.44, -2.836], [-6.152, 7.103, -2.836], [-6.152, 1.776, -2.836], [-7.69, 4.44, -2.836], [-3.076, 7.103, -2.836], [-3.076, 1.776, -2.836], [-4.614, 4.44, -2.836], [-6.152, 0.0, -2.205], [-7.69, 2.664, -2.205], [-9.227, 5.327, -2.205], [-3.076, 0.0, -2.205], [-4.614, 2.664, -2.205], [-6.152, 5.327, -2.205], [0.0, 0.0, -2.205], [-1.538, 2.664, -2.205], [-3.076, 5.327, -2.205], [-6.152, 0.0, -0.312], [-7.69, 2.664, -0.312], [-9.227, 5.327, -0.312], [-3.076, 0.0, -0.312], [-4.614, 2.664, -0.312], [-6.152, 5.327, -0.312], [0.0, 0.0, -0.312], [-1.538, 2.664, -0.312], [-3.076, 5.327, -0.312], [-9.227, 7.103, 0.312], [-9.227, 1.776, 0.312], [-1.538, 4.44, 0.312], [-6.152, 7.103, 0.312], [-6.152, 1.776, 0.312], [-7.69, 4.44, 0.312], [-3.076, 7.103, 0.312], [-3.076, 1.776, 0.312], [-4.614, 4.44, 0.312], [-9.227, 7.103, 2.199], [-9.227, 1.776, 2.199], [-1.538, 4.44, 2.199], [-6.152, 7.103, 2.199], [-6.152, 1.776, 2.199], [-7.69, 4.44, 2.199], [-3.076, 7.103, 2.199], [-3.076, 1.776, 2.199], [-4.614, 4.44, 2.199], [-1.538, 6.215, 2.83], [-1.538, 0.888, 2.83], [-3.076, 3.552, 2.83], [-7.69, 6.215, 2.83], [-7.69, 0.888, 2.83], [-9.227, 3.552, 2.83], [-4.614, 6.215, 2.83], [-4.614, 0.888, 2.83], [-6.152, 3.552, 2.83], [-1.537, 6.22, 4.726], [-1.531, 0.892, 4.724], [-3.079, 3.55, 4.73], [-7.69, 6.209, 4.735], [-7.68, 0.883, 4.726], [-9.221, 3.552, 4.725], [-4.618, 6.218, 4.732], [-4.616, 0.881, 4.733], [-6.149, 3.546, 4.734], [-9.224, 7.102, 5.355], [-9.211, 1.776, 5.336], [-1.536, 4.443, 5.331], [-6.161, 7.097, 5.36], [-6.15, 1.77, 5.36], [-7.683, 4.433, 5.358], [-3.077, 7.109, 5.339], [-3.077, 1.768, 5.339], [-4.618, 4.444, 5.35], [-9.197, 1.777, 7.217], [-3.081, 7.113, 7.228], [-1.537, 4.441, 7.21], [-3.075, 1.76, 7.227], [-4.619, 4.454, 7.249], [-9.224, 7.1, 7.258], [-6.174, 7.093, 7.269], [-6.145, 1.775, 7.269], [-7.675, 4.431, 7.262], [-1.516, 2.655, 7.798], [-0.005, 0.013, 7.852], [-3.067, 5.34, 7.842], [-4.6, 2.677, 7.852], [-4.635, 7.966, 7.866], [-9.221, 5.309, 7.859], [-6.16, 0.004, 7.916], [-7.677, 2.664, 7.909], [-6.161, 5.328, 7.923], [-1.505, 2.653, 9.641], [-0.026, 0.035, 9.736], [-3.064, 5.362, 9.731], [-4.568, 2.696, 9.739], [-4.66, 7.946, 9.782], [-9.23, 5.3, 9.745], [-6.192, 0.011, 9.868], [-7.663, 2.663, 9.852], [-6.176, 5.331, 9.889], [-3.015, 1.754, 10.235], [-1.556, 4.405, 10.316], [-9.318, 7.08, 10.388], [-3.075, 7.132, 10.367], [-9.246, 1.797, 10.417], [-4.574, 4.48, 10.382], [-6.078, 1.814, 10.444], [-7.734, 4.428, 10.502], [-6.216, 7.11, 10.534], [-2.957, 1.779, 12.421], [-2.019, 3.864, 12.448], [-9.939, 6.537, 12.44], [-2.76, 7.244, 12.632], [-5.236, 1.913, 12.619], [-4.106, 4.636, 12.622], [-9.143, 1.806, 12.708], [-7.798, 4.316, 12.857], [-6.55, 7.078, 12.998], [-9.712, 3.562, 14.197], [-8.458, 6.175, 14.168], [-1.642, 0.939, 14.17], [-4.167, 6.233, 14.222], [-5.21, 3.551, 14.28], [-5.966, 0.843, 14.411], [-7.377, 2.69, 14.997], [-1.796, 5.414, 15.007], [-6.363, 5.419, 15.015], [-3.776, 0.154, 14.976], [-2.84, 2.785, 15.027], [-8.22, 0.104, 14.902], [-3.038, 7.393, 16.03], [-7.612, 7.33, 16.133], [-4.047, 4.736, 16.052], [-0.481, 2.039, 16.03], [-8.628, 4.69, 16.002], [-5.048, 2.049, 16.098], [-9.864, 6.566, 16.731], [-5.273, 6.591, 16.786], [-1.729, 3.93, 16.779], [-7.348, 1.231, 16.824], [-6.314, 3.903, 16.802], [-2.695, 1.275, 16.793], [-3.927, 0.192, 18.436], [-8.561, 0.166, 18.421], [-6.488, 5.501, 18.437], [-2.915, 2.857, 18.445], [-1.88, 5.52, 18.42], [-7.54, 2.841, 18.439], [-8.61, 6.158, 18.749], [-3.993, 6.182, 18.749], [-9.638, 3.509, 18.745], [-6.045, 0.837, 18.751], [-5.028, 3.505, 18.754], [-1.438, 0.839, 18.755], [-4.199, 7.765, 20.403], [-8.808, 7.753, 20.39], [-5.213, 5.099, 20.396], [-1.628, 2.436, 20.392], [-9.842, 5.101, 20.39], [-6.247, 2.432, 20.399], [-1.828, 6.985, 21.105], [-6.437, 6.987, 21.105], [-2.85, 4.324, 21.1], [-8.487, 1.655, 21.099], [-7.462, 4.321, 21.111], [-3.875, 1.658, 21.11], [-4.143, 6.262, 22.246], [-8.759, 6.262, 22.232], [-5.168, 3.596, 22.236], [-1.579, 0.934, 22.236], [-9.785, 3.596, 22.239], [-6.193, 0.936, 22.241], [-1.776, 5.485, 22.928], [-6.379, 5.482, 22.934], [-2.79, 2.817, 22.93], [-8.43, 0.159, 22.924], [-7.406, 2.826, 22.937], [-3.82, 0.158, 22.939], [-6.577, 7.075, 24.595], [-1.964, 7.082, 24.578], [-7.603, 4.422, 24.591], [-4.001, 1.748, 24.596], [-2.985, 4.405, 24.595], [-8.634, 1.75, 24.583], [-9.724, 5.082, 24.906], [-5.118, 5.059, 24.924], [-1.523, 2.408, 24.916], [-8.695, 7.744, 24.906], [-6.126, 2.413, 24.928], [-4.082, 7.731, 24.916]]}}], "notes_on_the_results": {"notes": ["the search could add or remove atoms at the chemical potentials given, as if from a reservoir, and the interface energy includes what that gained; had the two crystals been their only source, with pure elements left over, the same cells would give 2.36 J/m², or less if those elements reacted in turn"]}, "run_times": ["structure search with the learned potential PET-MAD, 4 runs (157 to 258 atoms): 524 to 1,519 s each on 16 vCPUs (AMD EPYC, Intel Xeon).", "r²SCAN relaxation in our DFT code, 2 runs (206 to 258 atoms): 628 to 1,574 s each on 16 vCPUs (Intel Xeon).", "r²SCAN single point in our DFT code (206 atoms): 1,470 s on 16 vCPUs (Intel Xeon).", "r²SCAN single point in our DFT code (258 atoms): 365 s on 16 vCPUs (AMD EPYC)."]}